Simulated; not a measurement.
{"formula": "Ti4Ni2O", "space_group": "Fd-3m", "property": "the elastic constants, and the bulk, shear and Young's moduli, in a hybrid", "method": {"name": "small strains in a hybrid, starting from the crystal as relaxed in HSEsol", "program": "dft", "run_in": "HSEsol", "in_general": "The crystal is strained slightly along each independent direction, in the hybrid that relaxed it and its own magnetic order. Each cell's atoms are relaxed on a coarse k-mesh, and r²SCAN's change of stress on a fine one corrects for that, except in a magnetic or correlated insulator, or where a strain nearly closes r²SCAN's gap. The moduli are Hill's means at 0 K. The DFT code relaxes the crystal and each strained cell's atoms, and gives the stresses. Our own scripts combine them and fit the constants.", "caveats": ["Those differ slightly, which adds to the error of any difference between the runs, and can by itself fail a check."]}, "caution": "Some of these results are doubtful; see the notes after them.", "structure": {"origin_choice": 2, "cell": {"a": 11.167}, "sites": [["Ti", "16c", 0, 0, 0], ["Ti", "48f", 0.4426, 0.125, 0.125], ["Ni", "32e", 0.207, 0.207, 0.207], ["O", "16d", 0.5, 0.5, 0.5]], "relaxed_in": "HSEsol", "starting_structure": "a measured one from the Crystallography Open Database"}, "values": {"bulk_modulus_in_GPa": 199, "shear_modulus_in_GPa": 115, "Young's_modulus_in_GPa": 288}, "notes_on_the_results": {"notes": ["The DFT code strained the relaxed crystal in HSEsol. Its largest moment is 0.54 μB. Its stresses are corrected for a coarse k-mesh by runs of r²SCAN. r²SCAN has next to no gap there, so that correction is rough.", "Elastic constants in GPa (atoms relaxed under strains of about 2%): C₁₁ = 343, C₁₂ = 126, C₄₄ = 119.", "A polycrystal, by Hill's mean: bulk modulus 199 GPa, shear modulus 115 GPa, Young's modulus 288 GPa, Poisson's ratio 0.26.", "With 27 k-points on the coarse mesh in place of 16, the bulk and shear moduli are 198 and 114 GPa, and single strains' stiffnesses move by up to 1%.", "Held at the hybrid's lattice and not its own, and with its atoms relaxed, r²SCAN gives a bulk modulus of 207 GPa and a shear modulus of 104 GPa."], "on_the_method": {"caveats": ["The DFT code strained the relaxed crystal in HSEsol. Its largest moment is 0.54 μB. Its stresses are corrected for a coarse k-mesh by runs of r²SCAN.", "r²SCAN has next to no gap there, so that correction is rough.", "With 27 k-points on the coarse mesh in place of 16, the bulk and shear moduli are 198 and 114 GPa, and single strains' stiffnesses move by up to 1%."]}}, "run_times": {"this_calculation": ["r²SCAN relaxation in a fixed cell for the elastic constants, 6 runs (28 atoms, 8×8×8 k-mesh, spin-polarised): from 96 s (4 steps) to 20 min (6 steps) on 16 vCPUs, summing to 56 min.", "r²SCAN relaxation in a fixed cell for the elastic constants, with its SCF unconverged (28 atoms, 8×8×8 k-mesh, spin-polarised): 13 min on 16 vCPUs (Intel Xeon).", "HSEsol relaxation in a fixed cell for the elastic constants, 2 runs (28 atoms, 16 k-points, spin-polarised): 12 min (5 steps) and 20 min (7 steps) on 16 vCPUs.", "HSEsol relaxation in a fixed cell for the elastic constants (28 atoms, 16 k-points, spin-polarised, 5 steps): 16 min on 32 vCPUs (Intel Xeon).", "r²SCAN single point for the elastic constants, 9 runs (28 atoms, spin-polarised): from 14 s (16 k-points) to 32 s (3×3×3 k-mesh) on 4 vCPUs (AMD EPYC), summing to 3.6 min.", "r²SCAN single point for the elastic constants (28 atoms, 16 k-points, spin-polarised): 55 s on 4 vCPUs (AMD EPYC).", "r²SCAN single point for the elastic constants, 5 runs (28 atoms, 8×8×8 k-mesh, spin-polarised): 89 s to 3.3 min each on 16 vCPUs, summing to 11 min.", "r²SCAN single point for the elastic constants, with its SCF unconverged, 2 runs (28 atoms, 8×8×8 k-mesh, spin-polarised): 8.0 to 21 min each on 16 vCPUs (AMD EPYC).", "HSEsol single point for the elastic constants, 2 runs (28 atoms, 3×3×3 k-mesh, spin-polarised): 9.6 to 23 min each on 32 vCPUs.", "Together these used 64 vCPU-hours."]}}